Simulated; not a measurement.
{"formula": "NiSbTe", "space_group": "Pmn2_1", "property": "surface energy and work function", "of": {"face": "(0 0 1)", "terminations": ["Sb, with Ni at 0.88 Å beneath it as cut", "Te, with Ni at 0.86 Å beneath it as cut"]}, "method": {"name": "r²SCAN on a slab", "program": "dft", "known_error": "In our r²SCAN tests, work functions were 0.2 eV too low on average and up to 0.7 (37 faces of 16 crystals), and five elements' mean surface energies within 21% of measurement; compounds' are untested."}, "notes": ["The slab has no spin, so any moment that Ni would take up at the face is left out.", "The surface stress is rough: in our test on one face of a metal, it went from 0.8 to 1.9 N/m with the mesh and the thickness.", "The cut breaks 4.8 Ni–Sb (2.58 Å) and 4.8 Ni–Te (2.58 Å) bonds per nm², for the two new faces together.", "The slab's two sides differ, so its energy and stress are their means, and any pair of numbers is in the order of the terminations.", "The slab is bare and stoichiometric. A learned potential (PET-OMat) chose its cut and starting positions, from which r²SCAN relaxed it, with its middle held. A reconstruction may have been missed, and no other thickness was tried.", "The values leave out spin–orbit coupling."], "values": {"mean_surface_energy_J_per_m2": 0.5, "work_function_eV": [4.5, 4.97], "mean_tensile_surface_stress_averaged_over_directions_N_per_m": 1.9, "outer_atoms_move_out_from_slab_middle_A": [{"Sb": 0.01}, {"Te": 0.11}]}, "structure": {"cell": {"a": 3.943, "b": 5.297, "c": 6.327}, "sites": [["Ni", "2a", 0, 0.2482, 0], ["Sb", "2a", 0, 0.0239, 0.3614], ["Te", "2a", 0, 0.4684, 0.6355]], "relaxed_in": "r²SCAN", "starting_structure": "a calculated one from the Alexandria database", "slab": {"atoms": 12, "thickness_A": 12.7, "surface_cell": {"a": 3.94, "b": 5.3, "gamma": 90.0}}}, "ground_state": {"method": "r²SCAN", "program": "dft", "energy_above_hull_meV_per_atom": 23, "magnetic_order": "none"}, "run_times": {"this_property": ["The learned potential PET-OMat, first guess at the structure, which DFT may not use (6 atoms): 8 s on 4 vCPUs (AMD EPYC).", "The learned potential PET-OMat, screening and relaxations of candidate slabs, 3 runs (at most 112 atoms): from 27 s (1 face) to 3.5 min (14 faces) on 16 vCPUs (AMD EPYC), summing to 4.8 min.", "r²SCAN relaxation in a fixed cell, 4 runs (cell with vacuum, 5 steps): from 43 s (12 atoms, 70 k-points) to 2.1 min (48 atoms, 25 k-points) on 16 vCPUs (Intel Xeon), summing to 6.4 min.", "r²SCAN single point, 8 runs: from 22 s (6 atoms, 1,638 k-points) to 3.0 min (48 atoms, 49 k-points, cell with vacuum) on 16 vCPUs, summing to 7.8 min.", "Together these used 5.1 vCPU-hours.", "These runs were for 4 cuts of its faces together."]}}